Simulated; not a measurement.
{"formula": "Ba2HoPaSb4", "space_group": "P2/m", "property": "relaxed structure and formation energy", "method": {"name": "r²SCAN+rVV10", "program": "our DFT code", "known_error": "On compounds of Pa to Cm in our tests, with or without rVV10, it missed over 50 measured formation enthalpies by 0.07 to 0.08 eV per atom and 147 volumes by 2.2% on average. Its competing phases and elements may have used any of our builds. Put on one zero, their energies agreed within 0.13 meV per atom in nine of ten, but about one magnetic run in fifty ended in another state."}, "notes": ["A learned potential took the relaxation's first steps, and DFT finished it. No distortion of lower symmetry was looked for, except any that an order of spins or orbitals brings, so the crystal may be unstable against one.", "The values with spin–orbit coupling rest on a further run, with no atom moved. All the others leave it out. With Pa to Cm we haven't tested the coupling's effect on the formation energy against measurement, and it can differ much between functionals and between programs.", "The hull is built from a list of measured and predicted phases of these elements, in the same method. Most of those were relaxed by a learned potential and then loosely by DFT, which in a few left the potential's cell as it was.", "A label such as Ba1 counts that element's sites, in the structure's order.", "Our list of phases has no other structure of this formula, so none was compared.", "Few compounds of Pa have been made, so a missing competing phase is likelier than usual.", "Ho is calculated as trivalent, with its 4f electrons held in the core, so their moment and levels are left out. Its PAW file is pslibrary's, regenerated with an added f projector that was set by agreement with VASP.", "Holding 4f in the core leaves false steps in formation energy from one lanthanide to the next. The energy above the hull mostly cancels these steps. A frozen 4f shell overstates the lanthanides' contraction. In our r²SCAN tests against measured cells, insulators' volumes were typically 2% too large with Pr or Nd and 1 to 2% too small with Dy to Tm, against 0.5% too large with Y, La or Lu.", "Protactinium has no stable isotope, so this crystal is radioactive.", "In our tests on compounds of Th, Pa and U, spin–orbit coupling's change in the formation energy was up to 0.08 eV per atom more positive in VASP than in our DFT code.", "Without spin–orbit coupling, a narrow gap in r²SCAN+rVV10 of a compound of Sb, Te, Hg or Tl can be too wide as well as too narrow.", "Its values with spin–orbit coupling are our DFT code's without it, plus the changes that VASP finds in r²SCAN, since our DFT code can't add it with our PAW files that hold 4f electrons in the core."], "caution": "Some of these results are doubtful; see the notes after them.", "structure": {"cell": {"a": 7.846, "b": 4.593, "c": 8.291, "beta": 108.63}, "sites": [["Ba", "1a", 0, 0, 0], ["Ba", "1e", 0.5, 0.5, 0], ["Ho", "1f", 0, 0.5, 0.5], ["Pa", "1g", 0.5, 0, 0.5], ["Sb", "2m", 0.2426, 0, 0.7092], ["Sb", "2n", 0.2683, 0.5, 0.2921]], "relaxed_in": "r²SCAN+rVV10", "before_relaxation": {"source": "a calculated one from the Alexandria database", "space_group": "P2/m", "cell": {"a": 7.898, "b": 4.628, "c": 8.347, "beta": 108.68}, "sites": [["Ba", "1a", 0, 0, 0], ["Ba", "1e", 0.5, 0.5, 0], ["Ho", "1f", 0, 0.5, 0.5], ["Pa", "1g", 0.5, 0, 0.5], ["Sb", "2m", 0.2432, 0, 0.708], ["Sb", "2n", 0.2701, 0.5, 0.2938]]}}, "values": {"formation_energy_eV_per_atom": -1.138, "energy_above_hull_meV_per_atom": 8, "band_gap_eV": 0.24, "gap_is_direct": false, "least_direct_gap_eV": 0.32, "density_g_per_cm3": 6.79, "volume_Å3_per_atom": 35.39, "magnetic_order_without_4f_moments": "none", "formation_energy_with_spin_orbit_eV_per_atom": -1.138, "dimensions_of_bonding": 3, "is_polar": false, "nearest_neighbours_Å": {"Pa–Sb": 3.05, "Ho–Sb": 3.12, "Ba–Sb": 3.46}, "neighbours": {"Ba1": "6 Sb (4 at 3.51 and 2 at 3.52 Å) [octahedron, angles 82 to 98°]", "Ba2": "6 Sb (2 at 3.46 and 4 at 3.47 Å) [octahedron, angles 80 to 100°]", "Ho": "6 Sb (2 at 3.12 and 4 at 3.13 Å) [octahedron, angles 85 to 95°]", "Pa": "6 Sb (2 at 3.05 and 4 at 3.09 Å) [octahedron, angles 84 to 96°]", "Sb1": "1 Pa at 3.05 Å, 2 Ho at 3.13 Å and 3 Ba (2 at 3.47 and 1 at 3.52 Å)", "Sb2": "2 Pa at 3.09 Å, 1 Ho at 3.12 Å and 3 Ba (1 at 3.46 and 2 at 3.51 Å)"}, "lowest_mixture_of_other_formulas": [{"formula": "Ba2PaSb3", "space_group": "Fddd", "share_of_atoms": 0.75, "formation_energy_eV_per_atom": -1.071, "structure_is_by_analogy": true}, {"formula": "HoSb", "space_group": "Fm-3m", "share_of_atoms": 0.25, "formation_energy_eV_per_atom": -1.372, "structure_is_from": "the Materials Project"}], "energy_above_that_mixture_meV_per_atom": 8}, "notes_on_the_results": {"notes": ["With a gap as narrow as this crystal's, r²SCAN+rVV10 can put the wrong valley lowest, as it does in Ge.", "The formation energy is relative to bcc Ba, hcp Ho (taken without spin, though weak 5d moments would lower that metal by about 20 meV per atom in r²SCAN with 4f frozen), tetragonal Pa and rhombohedral Sb.", "No moments survive from a start with parallel spins.", "The band gap is indirect, from the zone-boundary point k = (0.5, 0, −0.5) to Γ. The least direct gap lies at Γ. Spin–orbit coupling, which is left out, splits the 5f bands of protactinium, and may change the band gap markedly. Here k is in the reciprocal axes of the conventional cell.", "In VASP's r²SCAN, the gap with spin–orbit coupling is 0.17 eV, against 0.26 eV without it. Its band edges weren't searched for again with spin–orbit coupling, so its gap with that may be too wide. Its two gaps alone don't show whether spin–orbit coupling has inverted the bands. That doesn't show what the gap in our DFT code's r²SCAN+rVV10 would be with the coupling."]}, "run_times": {"relaxation_and_ground_state": ["The learned potential PET-OMat, first guess at the structure, which DFT may not use (8 atoms): 7 s on 4 vCPUs (Intel Xeon).", "Our DFT code, r²SCAN+rVV10 single point, 4 runs (8 atoms): from 4 s (48 k-points, light settings) to 13 s (128 k-points) on 4 vCPUs (AMD EPYC), summing to 35 s.", "Our DFT code, r²SCAN+rVV10 relaxation, 2 runs (8 atoms): 7 s (72 k-points, 5 steps) and 17 s (140 k-points, 4 steps) on 16 vCPUs.", "Our DFT code, r²SCAN+rVV10 single point with band energies (8 atoms, 80 k-points, bands at 138 k-points): 31 s on 16 vCPUs (Intel Xeon).", "Our DFT code, r²SCAN+rVV10 single point with band energies (8 atoms, 80 k-points, bands at 25 k-points): 9 s on 4 vCPUs (AMD EPYC)."]}}